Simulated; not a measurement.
{"formula": "C16H12Cl2O4", "space_group": "P-1", "property": "relaxed structure and formation energy", "method": {"name": "r²SCAN+rVV10", "program": "dft", "known_error": "On molecular and organic crystals with hydrogen in our tests, none with a Hubbard U, it put 14 formation energies 0.1 eV per atom below their measured enthalpies, and made volumes 5% too small, on average. Its competing phases and elements may have used any of our builds. Put on one zero, their energies agreed within 0.13 meV per atom in nine of ten, but about one magnetic run in fifty ended in another state."}, "notes": ["The hull is built from a list of measured and predicted phases of these elements, in the same method. Most of those were relaxed by a learned potential and then loosely by DFT, which in a few left the potential's cell as it was.", "The formation energy leaves out zero-point energy, which matters with so much hydrogen.", "The cohesive energy is relative to free atoms, and not to free molecules.", "An organic compound can lie far above the hull and still keep, since its bonds change only over high barriers.", "The groups are judged by their atoms' distances, and leave out bonds to metals.", "A label such as C1 counts that element's sites, in the structure's order.", "The formation energy is relative to graphite, H₂ molecules, O₂ molecules and Cl₂ molecules.", "Our list of phases has no other structure of this formula, so none was compared.", "In a crystal of molecules, the gap in r²SCAN+rVV10 was typically 35 to 45% narrower than by G₀W₀ in our tests."], "values": {"formation_energy_eV_per_atom": -0.253, "energy_above_hull_meV_per_atom": 244, "cohesive_energy_eV_per_atom": 5.12, "band_gap_eV": 3.59, "gap_is_direct": false, "least_direct_gap_eV": 3.65, "density_g_per_cm3": 1.57, "volume_Å3_per_atom": 10.52, "magnetic_order": "none", "covalent_groups_of_non_metals_per_formula_unit": {"C16H12Cl2O4": 1}, "dimensions_of_bonding": 0, "is_polar": false, "nearest_neighbours_Å": {"C–H": 1.08, "C–O": 1.21, "C–C": 1.38, "C–Cl": 1.73}, "neighbours": {"C1, C3, C4, C5, C6, C9, C11 and C13": "1 H at 1.08 Å and 2 C at 1.38 to 1.40 Å (C–C–C 119 to 122°)", "C2 and C10": "3 C at 1.39 to 1.48 Å", "C7 and C12": "2 C at 1.39 to 1.40 Å (121 to 122° apart) and 1 Cl at 1.73 to 1.74 Å", "C8 and C14": "2 O at 1.21 to 1.35 Å and 1 C at 1.48 Å", "C15 and C16": "2 H at 1.09 Å (109° apart), 1 O at 1.44 Å and 1 C at 1.50 Å (O–C–C 107°)", "H1, H2, H3, H4, H5, H6, H7, H8, H9, H10, H11 and H12": "1 C at 1.08 to 1.09 Å", "O1 and O3": "2 C at 1.34 to 1.44 Å (116° apart)", "O2 and O4": "1 C at 1.21 Å", "Cl1 and Cl2": "1 C at 1.73 to 1.74 Å"}, "lowest_mixture_of_other_formulas": [{"formula": "C", "share_of_atoms": 0.456}, {"formula": "(H3O)Cl·2H2O", "space_group": "Cc", "share_of_atoms": 0.324, "formation_energy_eV_per_atom": -1.036, "structure_is_from": "the Materials Project"}, {"formula": "(H3O)Cl", "space_group": "R3m", "share_of_atoms": 0.147, "formation_energy_eV_per_atom": -0.969, "structure_is_from": "the Materials Project"}, {"formula": "CH4", "space_group": "I-43m", "share_of_atoms": 0.073, "formation_energy_eV_per_atom": -0.258, "structure_is_from": "the Materials Project"}], "energy_above_that_mixture_meV_per_atom": 244}, "structure": {"cell": {"a": 7.588, "b": 7.885, "c": 12.512, "alpha": 104.14, "beta": 99.01, "gamma": 91.58}, "sites": [["C", "2i", 0.0487, 0.1053, 0.3764], ["C", "2i", 0.0525, 0.2384, 0.4737], ["C", "2i", 0.1045, 0.7242, 0.483], ["C", "2i", 0.1106, 0.9888, 0.6779], ["C", "2i", 0.1465, 0.3165, 0.1682], ["C", "2i", 0.1735, 0.1468, 0.1122], ["C", "2i", 0.1828, 0.4561, 0.1232], ["C", "2i", 0.2263, 0.3346, 0.528], ["C", "2i", 0.2396, 0.1162, 0.0121], ["C", "2i", 0.2462, 0.4281, 0.0214], ["C", "2i", 0.2647, 0.8179, 0.5358], ["C", "2i", 0.2658, 0.9482, 0.6335], ["C", "2i", 0.2755, 0.2556, 0.9682], ["C", "2i", 0.2831, 0.5709, 0.9678], ["C", "2i", 0.3529, 0.6294, 0.8018], ["C", "2i", 0.3889, 0.5259, 0.6909], ["H", "2i", 0.1013, 0.622, 0.4072], ["H", "2i", 0.115, 0.0934, 0.7528], ["H", "2i", 0.0981, 0.3427, 0.2473], ["H", "2i", 0.1449, 0.0375, 0.1466], ["H", "2i", 0.1728, 0.0759, 0.3452], ["H", "2i", 0.2379, 0.7081, 0.7922], ["H", "2i", 0.2647, -0.0159, 0.9704], ["H", "2i", 0.3308, 0.2335, 0.8919], ["H", "2i", 0.3874, 0.7884, 0.5034], ["H", "2i", 0.4361, 0.6112, 0.643], ["H", "2i", 0.4692, 0.7164, 0.8472], ["H", "2i", 0.4886, 0.4312, 0.7009], ["O", "2i", 0.2222, 0.432, 0.6315], ["O", "2i", 0.2852, 0.7267, 0.0095], ["O", "2i", 0.3153, 0.5046, 0.8635], ["O", "2i", 0.3588, 0.326, 0.4843], ["Cl", "2i", 0.1447, 0.6629, 0.1998], ["Cl", "2i", 0.4665, 0.0628, 0.7028]], "relaxed_in": "r²SCAN+rVV10", "before_relaxation": {"source": "a measured one from the Crystallography Open Database", "space_group": "P-1", "cell": {"a": 7.737, "b": 7.945, "c": 12.788, "alpha": 104.35, "beta": 97.85, "gamma": 92.83}, "sites": [["C", "2i", 0.052, 0.1094, 0.3817], ["C", "2i", 0.0572, 0.2377, 0.4778], ["C", "2i", 0.0978, 0.7248, 0.4809], ["C", "2i", 0.1052, 0.9801, 0.674], ["C", "2i", 0.1534, 0.3237, 0.1685], ["C", "2i", 0.1778, 0.1565, 0.1152], ["C", "2i", 0.1857, 0.46, 0.1216], ["C", "2i", 0.2293, 0.3294, 0.5335], ["C", "2i", 0.238, 0.1225, 0.0161], ["C", "2i", 0.2441, 0.4289, 0.0206], ["C", "2i", 0.2558, 0.8131, 0.5359], ["C", "2i", 0.2574, 0.9384, 0.6318], ["C", "2i", 0.271, 0.2576, 0.9696], ["C", "2i", 0.2786, 0.5694, 0.9649], ["C", "2i", 0.3497, 0.6241, 0.8012], ["C", "2i", 0.3873, 0.5202, 0.6938], ["H", "2i", 0.0952, 0.6379, 0.4145], ["H", "2i", 0.1083, 0.0685, 0.7398], ["H", "2i", 0.1143, 0.3465, 0.2375], ["H", "2i", 0.1531, 0.0634, 0.1468], ["H", "2i", 0.1576, 0.0825, 0.3534], ["H", "2i", 0.2483, 0.6925, 0.7904], ["H", "2i", 0.2566, 0.0066, 0.98], ["H", "2i", 0.3129, 0.2336, 0.9014], ["H", "2i", 0.3616, 0.7873, 0.5077], ["H", "2i", 0.4341, 0.5982, 0.6528], ["H", "2i", 0.4523, 0.7058, 0.84], ["H", "2i", 0.4748, 0.4369, 0.7047], ["O", "2i", 0.223, 0.4272, 0.6342], ["O", "2i", 0.2795, 0.722, 0.0032], ["O", "2i", 0.3113, 0.502, 0.864], ["O", "2i", 0.3616, 0.3186, 0.493], ["Cl", "2i", 0.1522, 0.6668, 0.1957], ["Cl", "2i", 0.4558, 0.0471, 0.7033]]}}, "measured": ["Measured at 173 K: a = 7.737 Å, b = 7.945 Å, c = 12.788 Å, α = 104.35°, β = 97.85° and γ = 92.83° (Li et al., RSC Adv., 2014; COD 7235717). The relaxed volume is 4.8% smaller. In the measured cell, the relaxed fractional coordinates put every atom but H within 0.15 Å of its measured place, and every H within 0.23 Å. A measured place of H is often rough, above all where it was found with X-rays, which hardly see H and put it too near the atom that it is bonded to."], "notes_on_the_results": {"notes": ["DFT reaches this structure both by itself and after a learned potential has taken the relaxation's first steps. No distortion of lower symmetry was looked for, except any that an order of spins or orbitals brings, so the crystal may be unstable against one.", "The strongest bonds, judged by their lengths, form separate C₁₆H₁₂O₄Cl₂ groups, and the shortest contact between those is H–O at 2.15 Å. Between atoms other than H it is C–O at 3.09 Å.", "No moments survive from a start with parallel spins.", "The band gap is indirect, from the zone-boundary point k = (0, 0.5, 0) to the zone-boundary point k = (0.5, 0, 0). The least direct gap lies at the zone-boundary point k = (0, 0.5, 0). Here k is in the reciprocal axes of the conventional cell."]}, "run_times": {"relaxation_and_ground_state": ["The learned potential PET-MAD, first guess at the structure, which DFT may not use (68 atoms): 61 s on 4 vCPUs (AMD EPYC).", "r²SCAN+rVV10 single point, 2 runs (68 atoms, 18 k-points, spin-polarised): 35 to 43 s each on 16 vCPUs (Intel Xeon).", "r²SCAN+rVV10 relaxation, 5 runs (68 atoms): from 27 s (18 k-points, 2 steps) to 68 s (18 k-points, 13 steps) on 16 vCPUs (Intel Xeon), summing to 3.9 min.", "r²SCAN+rVV10 single point with band energies, 3 runs (68 atoms, 18 k-points): from 18 s (bands at 15 k-points) to 79 s (bands at 95 k-points) on 16 vCPUs (Intel Xeon), summing to 2.1 min.", "Together these used 2.0 vCPU-hours."]}}